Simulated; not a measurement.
{"formula": "Cu2O(AsO4)", "space_group": "Pnnm", "property": "Bader charges", "method": {"name": "r²SCAN, with Bader's analysis of the density", "program": "our DFT code", "known_error": "In our tests on over 100 crystals, our DFT code's and VASP's mean charges of an element differed by 0.01 e in the median, and by about 0.3 e at most, in perchlorates, where our DFT code's match a calculation with all the electrons."}, "notes": ["Sites are numbered by element in the order of the structure's list, and are given only where an element's atoms differ by 0.05 e or more.", "A Bader charge is not an oxidation state: in a salt it's usually smaller, and in an alloy it also counts how the atoms share the space.", "Our own script averages the atoms' charges, and gives any maximum of the density on a bond between two like atoms of a non-metal or metalloid to those atoms.", "Electrons between the atoms, as in an electride, count as an atom's unless the density has a maximum there.", "The remaining notes are on the crystal's structure and ground state.", "Without a U, r²SCAN can turn an insulating oxide or halide with moments into a metal.", "r²SCAN can give a metal moments that are too large, or that the real one lacks, and can choose the wrong order."], "caution": "The crystal's structure or ground state is in some doubt; see the notes after the results.", "values": {"mean_charges_e": {"Cu": 1.36, "As": 2.82, "O": -1.11}, "charges_of_unlike_sites_e": {"O1": -0.94, "O2": -1.15, "O3": -1.16, "O4": -1.14}, "mean_basin_volumes_Å3": {"Cu": 9.2, "As": 7.8, "O": 14.1}}, "structure": {"cell": {"a": 8.163, "b": 8.74, "c": 5.723}, "sites": [["Cu", "4e", 0, 0, 0.2465], ["Cu", "4g", 0.3507, 0.1106, 0], ["As", "4g", 0.2653, 0.7493, 0], ["O", "4g", 0.1277, 0.068, 0], ["O", "4g", 0.3652, 0.575, 0], ["O", "4g", 0.4086, 0.891, 0], ["O", "8h", 0.152, 0.7629, 0.2438]], "relaxed_in": "r²SCAN", "starting_structure": "a calculated one from the Materials Project"}, "ground_state": {"method": "r²SCAN", "program": "our DFT code", "energy_above_hull_meV_per_atom": 43, "magnetic_order": "antiferromagnetic"}, "notes_on_the_results": {"notes": ["The basins leave out 5% of the cell, where the density is under 0.001 electrons per bohr³.", "The remaining notes are on the crystal's structure and ground state.", "Another structure of this formula, one from the Materials Project in space group P2_1/c, lies 5 meV per atom below the crystal."]}, "run_times": {"this_property": ["Our DFT code, r²SCAN single point with Bader charges (32 atoms, 240 k-points, spin-polarised): 2.2 min on 16 vCPUs (AMD EPYC)."]}}